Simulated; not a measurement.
{"formula": "BaTiNiP2", "space_group": "I-4m2", "property": "band gap under pressure", "method": {"name": "r²SCAN, from cells of slightly less and more volume with the shape and atoms relaxed, at 0 K", "program": "dft", "known_error": "In our tests of r²SCAN on nine mostly stiff crystals without moments, the gap's dE/d ln V was on average 1.0 eV from the measured one and its dE/dP 7 meV per GPa, though a soft crystal's error per GPa can be many times that."}, "caution": "Some of these results are doubtful; see the notes after them.", "structure": {"cell": {"a": 3.934, "c": 13.05}, "sites": [["Ba", "2a", 0, 0, 0], ["Ti", "2c", 0, 0.5, 0.25], ["Ni", "2d", 0, 0.5, 0.75], ["P", "4e", 0, 0, 0.3516]], "relaxed_in": "r²SCAN", "starting_structure": "a calculated one from the Alexandria database"}, "values": {"gap_slope_with_pressure_meV_per_GPa": -1.6, "gap_slope_with_log_volume_eV": 0.12, "least_direct_gap_slope_with_log_volume_eV": -0.16, "hydrostatic_bulk_modulus_GPa": 74.7}, "ground_state": {"method": "r²SCAN", "program": "dft", "energy_above_hull_meV_per_atom": 8, "band_gap_eV": 0.06, "magnetic_order": "none"}, "notes_on_the_results": {"notes": ["With 1% less and more volume (steps of 0.01 in ln V), and the shape and atoms relaxed, the pressure changes by +0.76 and −0.73 GPa, which is a bulk modulus of 74.7 GPa. Each 1% of volume changes a by 0.28% and c by 0.44%.", "The r²SCAN gap changes by −1 meV when squeezed and by +1 meV when stretched, so dE/d ln V is 0.12 eV and dE/dP is −1.6 meV per GPa.", "The least direct gap changes by +2 meV when squeezed and by −1 meV when stretched, so its dE/d ln V is −0.16 eV and its dE/dP is 2.1 meV per GPa.", "A slope of under 1 eV in the volume is within the method's error, so even its sign is unsure.", "The remaining notes are on the crystal's structure and ground state.", "In r²SCAN, a gap as narrow as this crystal's is often half the real one, or less."]}, "run_times": {"this_property": ["r²SCAN relaxation in a fixed cell, 5 runs (5 atoms, 972 k-points): from 6 s to 23 s (both of those: 1 step) on 16 vCPUs, summing to 53 s.", "r²SCAN single point with band energies, 3 runs (5 atoms, 400 k-points, bands at 211 k-points): 18 to 24 s each on 4 vCPUs (AMD EPYC), summing to 64 s.", "Together these used 18 vCPU-minutes."]}}